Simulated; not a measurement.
{"formula": "Ba5Ga2As", "space_group": "I4/mcm", "property": "relaxed structure and formation energy", "method": {"name": "r²SCAN", "program": "dft", "known_error": "On alloys and other crystals with few anions or none in our tests, it missed measured formation enthalpies by 0.05 eV per atom and volumes by 1.5% on average. Its competing phases and elements may have used any of our builds. Put on one zero, their energies agreed within 0.13 meV per atom in nine of ten, but about one magnetic run in fifty ended in another state."}, "notes": ["A learned potential took the relaxation's first steps, and DFT finished it. No distortion of lower symmetry was looked for, except any that an order of spins or orbitals brings, so the crystal may be unstable against one.", "The hull is built from a list of measured and predicted phases of these elements, in the same method. Most of those were relaxed by a learned potential and then loosely by DFT, which in a few left the potential's cell as it was.", "The states at the Fermi level are averaged over about 0.1 eV.", "A label such as Ba1 counts that element's sites, in the structure's order.", "Our list of phases has no other structure of this formula, so none was compared."], "caution": "Some of these results are doubtful; see the notes after them.", "structure": {"cell": {"a": 8.746, "c": 16.024}, "sites": [["Ba", "4c", 0, 0, 0], ["Ba", "16l", 0.1805, 0.6805, 0.1473], ["Ga", "8h", 0.3978, 0.8978, 0], ["As", "4a", 0, 0, 0.25]], "relaxed_in": "r²SCAN", "before_relaxation": {"source": "a guess, made by putting other elements into a known structure and scaling its cell", "space_group": "I4/mcm", "cell": {"a": 8.752, "c": 16.126}, "sites": [["Ba", "4c", 0, 0, 0], ["Ba", "16l", 0.1762, 0.6762, 0.1419], ["Ga", "8h", 0.3958, 0.8958, 0], ["As", "4a", 0, 0, 0.25]]}}, "values": {"formation_energy_eV_per_atom": -0.639, "energy_above_hull_meV_per_atom": 35, "cohesive_energy_eV_per_atom": 2.98, "band_gap_eV": 0.0, "states_at_fermi_level_per_eV_per_atom": 0.45, "unenhanced_sommerfeld_coefficient_mJ_per_K2_per_mol_of_atoms": 1.06, "density_g_per_cm3": 4.88, "volume_Å3_per_atom": 38.3, "magnetic_order": "ferromagnetic", "kind_of_order_is_decided_in_this_method": false, "net_moment_μB_per_formula_unit": 2.27, "dimensions_of_bonding": 3, "is_polar": false, "nearest_neighbours_Å": {"Ga–Ga": 2.53, "Ba–Ga": 3.49, "Ba–As": 3.61}, "neighbours": {"Ba1": "4 Ga at 3.59 Å, 8 Ba at 3.98 Å and 2 As at 4.01 Å", "Ba2": "3 Ga (2 at 3.49 and 1 at 3.58 Å), 2 As at 3.61 Å and 10 Ba (3 at 3.71 to 3.98 and 7 at 4.47 to 4.56 Å)", "Ga": "1 Ga at 2.53 Å and 8 Ba (4 at 3.49, 2 at 3.58 and 2 at 3.59 Å)", "As": "10 Ba (8 at 3.61 and 2 at 4.01 Å)"}, "lowest_mixture_of_other_formulas": [{"formula": "Ba8Ga7", "space_group": "P2_13", "share_of_atoms": 0.536, "formation_energy_eV_per_atom": -0.468, "structure_is_from": "the Materials Project"}, {"formula": "Ba5As3", "space_group": "P6_3/mcm", "share_of_atoms": 0.333, "formation_energy_eV_per_atom": -1.269, "structure_is_from": "the Materials Project"}, {"formula": "Ba", "share_of_atoms": 0.131}], "energy_above_that_mixture_meV_per_atom": 35}, "notes_on_the_results": {"notes": ["The formation energy is relative to bcc Ba, α-Ga and black As (not its usual form).", "The magnetic order is undecided, since the lowest states are too close to rank with confidence. DFT often gives a metal weak moments that the real one lacks, so this one's may not be real."]}, "run_times": {"relaxation_and_ground_state": ["The learned potential PET-MAD, first guess at the structure, which DFT may not use (16 atoms): 14 s on 4 vCPUs (AMD EPYC).", "r²SCAN single point, 2 runs (16 atoms): 15 s (75 k-points, light settings) and 23 s (16 k-points, spin-polarised) on 4 vCPUs (Intel Xeon).", "r²SCAN single point, 7 runs (16 atoms, 75 k-points, spin-polarised, light settings): 20 to 45 s each on 16 vCPUs (Intel Xeon), summing to 3.3 min.", "r²SCAN relaxation, 5 runs (16 atoms): from 9 s (75 k-points, 6 steps) to 86 s (75 k-points, spin-polarised, 8 steps) on 16 vCPUs, summing to 2.9 min.", "r²SCAN single point with band energies (16 atoms, 147 k-points, bands at 61 k-points, spin-polarised): 64 s on 16 vCPUs (Intel Xeon).", "Together these used 2.0 vCPU-hours."]}}